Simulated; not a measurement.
{"formula": "CaPdCd", "space_group": "Pnma", "property": "relaxed structure and formation energy", "method": {"name": "r²SCAN", "program": "dft", "known_error": "On alloys and other crystals with few anions or none in our tests, it missed measured formation enthalpies by 0.05 eV per atom and volumes by 1.5% on average. Its competing phases and elements may have used one too. Put on one zero, their energies agreed within 0.13 meV per atom in nine of ten, but about one magnetic run in fifty ended in another state."}, "notes": ["A learned potential took the relaxation's first steps, and DFT finished it. No distortion of lower symmetry was looked for, except any that an order of spins or orbitals brings, so the crystal may be unstable against one.", "The hull is built from a list of measured and predicted phases of these elements, in the same method. Most of those were relaxed by a learned potential and then loosely by DFT, which in a few left the potential's cell as it was.", "In our tests the cohesive energies of 22 transition metals missed by 0.4 eV per atom on average, and a compound carries its elements' errors in proportion.", "The states at the Fermi level are averaged over about 0.1 eV.", "Our list of phases has no other structure of this formula, so none was compared."], "values": {"formation_energy_eV_per_atom": -0.628, "energy_above_hull_meV_per_atom": 0, "cohesive_energy_eV_per_atom": 3.05, "band_gap_eV": 0.0, "states_at_fermi_level_per_eV_per_atom": 0.4, "unenhanced_sommerfeld_coefficient_mJ_per_K2_per_mol_of_atoms": 0.95, "density_g_per_cm3": 6.42, "volume_Å3_per_atom": 22.31, "magnetic_order": "none", "dimensions_of_bonding": 3, "is_polar": false, "nearest_neighbours_Å": {"Pd–Cd": 2.77, "Ca–Pd": 3.08}, "neighbours": {"Ca": "5 Pd (2 at 3.08, 2 at 3.09 and 1 at 3.11 Å), 6 Cd at 3.33 to 3.53 Å and 4 Ca (2 at 3.77 and 2 at 3.85 Å)", "Pd": "4 Cd (1 at 2.77, 2 at 2.79 and 1 at 2.83 Å) and 5 Ca (2 at 3.08, 2 at 3.09 and 1 at 3.11 Å)", "Cd": "4 Pd (1 at 2.77, 2 at 2.79 and 1 at 2.83 Å), 2 Cd at 3.18 Å and 6 Ca at 3.33 to 3.53 Å [distorted cuboctahedron]"}, "lowest_mixture_of_other_formulas": [{"formula": "Ca2Pd2Cd3", "space_group": "C2/m", "share_of_atoms": 0.583, "formation_energy_eV_per_atom": -0.569, "structure_is_from": "Alexandria"}, {"formula": "Ca2Pd2Cd", "space_group": "Immm", "share_of_atoms": 0.417, "formation_energy_eV_per_atom": -0.677, "structure_is_from": "the Materials Project"}], "energy_above_that_mixture_meV_per_atom": -13}, "structure": {"cell": {"a": 7.307, "b": 4.294, "c": 8.534}, "sites": [["Ca", "4c", 0.0336, 0.25, 0.1792], ["Pd", "4c", 0.2624, 0.25, 0.8716], ["Cd", "4c", 0.1426, 0.25, 0.5631]], "relaxed_in": "r²SCAN", "before_relaxation": {"source": "a calculated one from the Materials Project", "space_group": "Pnma", "cell": {"a": 7.289, "b": 4.329, "c": 8.539}, "sites": [["Ca", "4c", 0.0342, 0.25, 0.179], ["Pd", "4c", 0.2614, 0.25, 0.8714], ["Cd", "4c", 0.1434, 0.25, 0.5618]]}}, "notes_on_the_results": {"notes": ["The formation energy is relative to fcc Ca, fcc Pd (ferromagnetic in r²SCAN, unlike the real metal; the moments lower it by about 10 meV per atom) and hcp Cd.", "The relaxed crystal is itself among the listed phases, one from the Materials Project, and the Materials Project or the COD lists a sample in its space group.", "No lower state came from starting with parallel spins."]}, "run_times": {"relaxation_and_ground_state": ["The learned potential PET-MAD, first guess at the structure, which DFT may not use (12 atoms): 10 s on 4 vCPUs (AMD EPYC).", "r²SCAN single point, 5 runs (12 atoms): from 19 s (120 k-points, spin-polarised, light settings) to 43 s (320 k-points) on 4 vCPUs (AMD EPYC), summing to 2.5 min.", "r²SCAN relaxation, 2 runs (12 atoms, 4 steps): 13 s (144 k-points) and 16 s (320 k-points) on 16 vCPUs (AMD EPYC).", "r²SCAN single point with band energies (12 atoms, 168 k-points, bands at 170 k-points): 17 s on 16 vCPUs (AMD EPYC).", "Together these used 23 vCPU-minutes."]}}